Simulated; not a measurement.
{"formula": "K4P2O7", "space_group": "P6_3/mmc", "property": "band gap under pressure", "method": {"name": "r²SCAN, from cells of slightly less and more volume with the shape and atoms relaxed, at 0 K", "program": "dft", "known_error": "In our tests of r²SCAN on nine mostly stiff crystals without moments, the gap's dE/d ln V was on average 1.0 eV from the measured one and its dE/dP 7 meV per GPa, though a soft crystal's error per GPa can be many times that."}, "notes": ["The remaining notes are on the crystal's structure and ground state.", "A real form can lie above another if it is made at high pressure or temperature. DFT can also misrank two forms, as r²SCAN puts rutile above anatase, and hcp Co above bcc.", "The gap in r²SCAN is typically 20 to 30% too narrow, by our tests."], "caution": "Some of these results are doubtful; see the notes after them.", "values": {"gap_slope_with_pressure_meV_per_GPa": 48.6, "gap_slope_with_log_volume_eV": -2.05, "least_direct_gap_slope_with_log_volume_eV": -2.05, "hydrostatic_bulk_modulus_GPa": 42.1}, "structure": {"cell": {"a": 5.917, "c": 14.882}, "sites": [["K", "2a", 0, 0, 0], ["K", "2b", 0, 0, 0.25], ["K", "4f", "1/3", "2/3", 0.5794], ["P", "4f", "1/3", "2/3", 0.1421], ["O", "2c", "1/3", "2/3", 0.25], ["O", "12k", 0.1909, 0.3818, 0.1136]], "relaxed_in": "r²SCAN", "starting_structure": "a measured one from the Crystallography Open Database"}, "ground_state": {"method": "r²SCAN", "program": "dft", "energy_above_hull_meV_per_atom": 23, "band_gap_eV": 4.42, "magnetic_order": "none"}, "notes_on_the_results": {"notes": ["With 2% less and more volume (steps of 0.02 in ln V), and the shape and atoms relaxed, the pressure changes by +0.89 and −0.80 GPa, which is a bulk modulus of 42.1 GPa. Each 1% of volume changes a by 0.42% and c by 0.15%.", "The r²SCAN gap changes by +40 meV when squeezed and by −42 meV when stretched, so dE/d ln V is −2.05 eV and dE/dP is 48.6 meV per GPa.", "The gap stays direct, so the least direct gap has nearly the same slope.", "A small strain leads to a lower energy, so the structure may be unstable, and these results are for it with its symmetry kept.", "The remaining notes are on the crystal's structure and ground state.", "The crystal lies 23 meV per atom above another structure of this formula, one built by analogy with a form of K₃LiP₂O₇, in space group C2."]}, "run_times": {"this_property": ["r²SCAN relaxation in a fixed cell, 5 runs (26 atoms, 147 k-points): from 10 s (1 step) to 22 s (6 steps) on 16 vCPUs (AMD EPYC), summing to 77 s.", "r²SCAN single point with band energies, 3 runs (26 atoms, 32 k-points, bands at 20 k-points): 8 to 13 s each on 16 vCPUs (AMD EPYC), summing to 30 s.", "Together these used 29 vCPU-minutes."]}}